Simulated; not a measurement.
{"formula": "BiCrO4Cl", "space_group": "C2/m", "property": "effective masses", "method": {"name": "r²SCAN without spin–orbit coupling or phonons, as the bare bands' conductivity masses, averaged over each edge's carriers at 300 K", "program": "The DFT code and BoltzTraP2 26.3.1"}, "notes": ["A carrier's mass is the harmonic mean over directions.", "The distance to the next band is the least at one k-point, among the states within 0.1 eV of the edge.", "Spin–orbit coupling on its heavy atoms can change the masses markedly.", "Coordinates of k are in the reciprocal axes of the conventional cell.", "The remaining notes are on the crystal's structure and ground state.", "With spin–orbit coupling a gap in r²SCAN is usually too narrow, so it needn't be nearer the real one than the gap without."], "caution": "Some of these results are doubtful; see the notes after them.", "structure": {"cell": {"a": 10.165, "b": 7.238, "c": 6.764, "beta": 105}, "sites": [["Bi", "4i", 0.216, 0, 0.1339], ["Cr", "4i", 0.3609, 0, 0.7282], ["Cl", "4i", 0.0176, 0, 0.7607], ["O", "4i", 0.2779, 0, 0.4867], ["O", "4i", 0.4782, 0, 0.2494], ["O", "8j", 0.1835, 0.319, 0.1507]], "relaxed_in": "r²SCAN", "starting_structure": "a calculated one from the Alexandria database"}, "values": {"electron_mass_mₑ": 3.5, "electron_masses_by_direction_mₑ": {"at 9° from a": 2.2, "along b": 3.0, "at 9° from the normal to the ab plane": 18}, "electron_density_of_states_mass_mₑ": 6.1, "effective_density_of_conduction_states_at_300_K_per_cm3": 3.8e+20, "conduction_bottom_at": "near k = (0.9, 0, 0.18)", "distance_to_the_next_conduction_band_eV": 0.2, "hole_mass_mₑ": 2.7, "hole_masses_by_direction_mₑ": {"at 3° from [101]": 1.3, "at 20° from c": 5.7, "along b": 6.7}, "hole_density_of_states_mass_mₑ": 5.4, "effective_density_of_valence_states_at_300_K_per_cm3": 3.2e+20, "valence_top_at": "near k = (0.08, 0, 0.32)", "distance_to_the_next_valence_band_eV": 0.25}, "ground_state": {"method": "r²SCAN", "program": "dft", "energy_above_hull_meV_per_atom": 0, "magnetic_order": "none"}, "notes_on_the_results": {"notes": ["HSE06 puts the conduction bottom at zone-boundary point k = (1, 0, 0), so the electrons' masses may differ from these.", "HSE06 puts the valence top at zone-boundary point k = (0, 0, 0.5), so the holes' masses may differ from these.", "The remaining notes are on the crystal's structure and ground state.", "Without spin–orbit coupling, a wide gap in r²SCAN of an oxide of Bi is typically within about 10% of the measured edge of absorption."], "on_the_method": {"known_error": "We have no test on bands as narrow as its electrons', whose masses depend strongly on the functional, and whose real carriers often hop as small polarons."}}, "run_times": {"this_property": ["r²SCAN single point with band energies, 5 runs (14 atoms, 48 k-points): from 6 s (bands at 72 k-points) to 11 s (bands at 320 k-points) on 16 vCPUs (AMD EPYC), summing to 42 s.", "r²SCAN single point with band energies (14 atoms, 48 k-points, bands at 2 k-points): 17 s on 4 vCPUs (Intel Xeon).", "BoltzTraP2, band interpolation and Boltzmann transport (14 atoms, 7 bands, 598 irreducible k-points): 7 s on 4 vCPUs (AMD EPYC).", "Together these used 13 vCPU-minutes."]}}